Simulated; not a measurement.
{"formula": "As2S3", "space_group": "P2_1/c", "property": "relaxed structure and ground state", "method": {"name": "rev-vdW-DF2", "program": "VASP 6.6.1", "in_general": "The crystal is relaxed with density functional theory in VASP, a plane-wave PAW code, using rev-vdW-DF2, a nonlocal van der Waals functional, with spin. DFT starts from a learned potential's guess (PET-MAD or PET-OMat) where that lies near the starting structure, and from the starting structure too where the guess goes far. A few collinear magnetic orders are tried wherever a moment survives, and the relaxation keeps the starting symmetry unless such an order lowers it. All this is at 0 K, for perfectly ordered crystals, without zero-point energy, spin–orbit coupling or a Hubbard U. VASP gives the energies, forces and stresses, and our own optimiser moves the atoms and the cell, with the stress corrected for the finite cutoff."}, "values": {"volume_Å3_per_atom": 23.03, "density_g_per_cm3": 3.55, "formation_energy_eV_per_atom": -0.162, "band_gap_eV": 1.6, "least_direct_gap_eV": 1.87, "magnetic_order": "none"}, "structure": {"cell": {"a": 4.154, "b": 9.562, "c": 12.289, "beta": 109.33}, "sites": [["As", "4e", 0.107, 0.3092, 0.2367], ["As", "4e", 0.3816, 0.1775, 0.0132], ["S", "4e", 0.0688, 0.7047, 0.121], ["S", "4e", 0.1625, 0.0985, 0.1537], ["S", "4e", 0.3931, 0.6183, 0.8997]], "relaxed_in": "rev-vdW-DF2", "starting_structure": "a measured one from the Crystallography Open Database", "before_relaxation": {"space_group": "P2_1/c", "cell": {"a": 4.256, "b": 9.577, "c": 12.191, "beta": 109.75}, "sites": [["As", "4e", 0.098, 0.3083, 0.2353], ["As", "4e", 0.374, 0.1788, 0.0132], ["S", "4e", 0.0634, 0.7065, 0.1223], ["S", "4e", 0.1627, 0.1028, 0.1526], ["S", "4e", 0.3934, 0.6213, 0.9015]]}}, "measured": ["Measured at an unlisted temperature: a = 4.256 Å, b = 9.577 Å, c = 12.191 Å and β = 109.75° (Mullen and Nowacki, Zeitschrift für Kristallographie 136, 48, 1972; COD 9008211). The relaxed volume is 1.5% smaller. In the measured cell, the relaxed fractional coordinates put every atom within 0.05 Å of its measured place."], "notes_on_the_results": {"notes": ["Relaxed As₂S₃: space group P2_1/c, 20 atoms in the primitive cell, 23.03 Å³ per atom, 3.55 g/cm³", "Neighbours: As1 has 3 S (2 at 2.30 and 1 at 2.33 Å) [AsS₃ trigonal pyramid]. As2 has 3 S (1 at 2.27 and 2 at 2.33 Å) [AsS₃ trigonal pyramid]. S1 has 2 As at 2.33 Å (87° apart). S2 has 2 As at 2.30 and 2.33 Å (100° apart). S3 has 2 As at 2.27 and 2.30 Å (102° apart).", "The strongest bonds, judged by their lengths, form layers, and the shortest contact between those is S–S at 3.25 Å.", "DFT ends in this structure both from the starting structure and from a learned potential's guess.", "Formation energy: −0.162 eV per atom, from grey As (space group R-3m) and orthorhombic S₈ (space group Fddd).", "Magnetism: no moments survive from a start with parallel spins.", "Band gap (rev-vdW-DF2): 1.60 eV, indirect, from the zone-boundary point k = (0.5, 0, 0) to a point near k = (0.08, 0.29, −0.34). The least direct gap is 1.87 eV, at Γ. Here k is in the reciprocal axes of the conventional cell."]}, "run_times": {"this_calculation": ["VASP, rev-vdW-DF2 single point, 2 runs (20 atoms, spin-polarised, light settings): 70 s (8 k-points) and 2.9 min (12 k-points) on 32 vCPUs (AMD EPYC).", "The learned potential PET-OMat, finite-difference Hessian to precondition DFT's relaxation, 4 runs (20 atoms): 9 to 10 s each on 4 vCPUs (AMD EPYC), summing to 39 s.", "VASP, rev-vdW-DF2 relaxation, 4 runs (20 atoms): from 2.1 min (12 k-points, 3 steps) to 5.0 min (8 k-points, 9 steps) on 32 vCPUs, summing to 15 min.", "VASP, rev-vdW-DF2 single point with band energies (20 atoms, 20 k-points, bands at 170 k-points): 5.3 min on 32 vCPUs (Intel Xeon).", "Together these used 13 vCPU-hours."]}}